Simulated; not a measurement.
{"formula": "Na3Bi", "space_group": "P6_3/mmc", "property": "Seebeck coefficient against doping and temperature", "of": {"carriers": "holes"}, "method": {"name": "Boltzmann equation at a constant relaxation time, on r²SCAN's bands with spin–orbit coupling and without rVV10", "program": "The DFT code and BoltzTraP2 26.3.1", "known_error": "In our tests on six undoped semimetals at 300 K, it had the wrong sign in four, and missed the measured coefficients by 9 to 177 μV/K. In later tests with the DFT code on ScAs and WSi₂, whose bands overlap by over 1 eV, it had the right signs, and missed their small coefficients by up to 7 μV/K. In our tests on 18 doped crystals with gaps under 1 eV in r²SCAN, it missed 76 measured coefficients by 24 μV/K in the median, and nine in ten by under 100. Our checks add no k-points between the lines that a note describes, so a value can occasionally be off by several times what they show, above all where many bands cross near an edge, as in a supercell."}, "notes": ["The undoped values hang on the gap, and the coefficient above all on the assumption that electrons and holes have the same relaxation time.", "Each mass is that of one parabolic band with as many holes and the same conductivity or Seebeck coefficient. Those are of the holes alone, and count the undoped crystal's own among them.", "The values without an axis are for grains of all orientations side by side.", "While one sign of carrier conducts, the coefficient depends on how the relaxation time changes with energy, and not on its length. The second set of values has scattering in proportion to the density of states, which in doped crystals missed measurements by more, nearly always falling short, and sometimes had the wrong sign.", "Doping only moves the Fermi level in the static crystal's bands, which is crude at 10²¹ per cm³. Phonon drag and polarons are left out, and whether the crystal can be so doped or so heated isn't calculated.", "The remaining notes are on the crystal's structure and ground state.", "Without spin–orbit coupling, the gap in r²SCAN+rVV10 of a compound of Pb, Bi or Po can be far wider than the real one, as it is in PbTe and Bi₂Te₃.", "With spin–orbit coupling a gap in r²SCAN+rVV10 is usually too narrow, so it needn't be nearer the real one than the gap without."], "caution": "Some of these results are doubtful; see the notes after them.", "structure": {"cell": {"a": 5.397, "c": 9.601}, "sites": [["Na", "2b", 0, 0, 0.25], ["Na", "4f", "1/3", "2/3", 0.5832], ["Bi", "2c", "1/3", "2/3", 0.25]], "relaxed_in": "r²SCAN+rVV10", "starting_structure": "a measured one from the Crystallography Open Database"}, "values": {"net_doping_per_cm3": [1e+18, 1e+19, 1e+20, 1e+21], "seebeck_coefficient_microvolt_per_K": {"300 K": [-6, 148, 94, 43], "600 K": [-45, 36, 170, 81], "900 K": [-55, -22, 172, 113]}, "seebeck_coefficient_with_scattering_by_density_of_states_microvolt_per_K": {"300 K": [null, null, null, 22], "600 K": [-60, -86, -133, 24], "900 K": [-51, -62, -122, -23]}, "seebeck_coefficient_by_axis_microvolt_per_K": {"a": {"300 K": [5, 151, 98, 39], "600 K": [-28, 57, 172, 76], "900 K": [-36, 0, 179, 106]}, "c": {"300 K": [null, null, 66, 61], "600 K": [-99, -42, 164, 107], "900 K": [-104, -86, 138, 139]}}, "conductivity_over_relaxation_time_1e18_per_ohm_m_s": {"300 K": [0.59, 0.92, 4.5, 25], "600 K": [1.6, 1.4, 3.9, 24], "900 K": [3.0, 2.7, 3.8, 23]}, "conductivity_over_relaxation_time_by_axis_1e18_per_ohm_m_s": {"a": {"300 K": [0.72, 1.2, 5.8, 32], "600 K": [1.8, 1.7, 5.0, 30], "900 K": [3.2, 3.0, 4.8, 28]}, "c": {"300 K": [0.33, null, 1.8, 13], "600 K": [1.2, 0.9, 1.7, 13], "900 K": [2.5, 2.1, 2.0, 13]}}, "undoped_seebeck_coefficient_microvolt_per_K": {"300 K": -41, "600 K": -53, "900 K": -58}, "undoped_seebeck_coefficient_with_scattering_by_density_of_states_microvolt_per_K": {"300 K": -80, "600 K": -57, "900 K": -50}, "undoped_seebeck_coefficient_by_axis_microvolt_per_K": {"a": {"300 K": -31, "600 K": -36, "900 K": -40}, "c": {"300 K": null, "600 K": -103, "900 K": -105}}, "undoped_conductivity_over_relaxation_time_1e18_per_ohm_m_s": {"300 K": 0.63, "600 K": 1.6, "900 K": 3.0}, "undoped_conductivity_over_relaxation_time_by_axis_1e18_per_ohm_m_s": {"a": {"300 K": 0.76, "600 K": 1.9, "900 K": 3.3}, "c": {"300 K": 0.38, "600 K": 1.2, "900 K": 2.5}}, "undoped_carriers_of_each_sign_per_cm3": {"300 K": 1.3e+18, "600 K": 5.1e+18, "900 K": 1.2e+19}, "fermi_level_below_the_valence_band_top_eV": {"300 K": [-0.03, 0.02, 0.11, 0.3], "600 K": [-0.09, -0.05, 0.07, 0.29], "900 K": [-0.16, -0.13, 0.01, 0.27]}, "conductivity_mass_in_electron_masses": {"300 K": [0.31, 0.36, 0.63, 1.1], "600 K": [0.6, 0.61, 0.76, 1.2], "900 K": [0.83, 0.83, 0.91, 1.2]}, "seebeck_mass_in_electron_masses": {"300 K": [null, 0.47, 0.72, 1.4], "600 K": [0.74, 0.76, 0.94, 1.4], "900 K": [1.0, 1.0, 1.1, 1.4]}, "highest_power_factor_over_relaxation_time_1e10_W_per_m_K2_s": {"300 K": 6.1, "600 K": 18, "900 K": 30}, "doping_at_that_power_factor_per_cm3": {"300 K": 5e+20, "600 K": 6e+20, "900 K": 8e+20}, "seebeck_coefficient_at_that_power_factor_microvolt_per_K": {"300 K": 66, "600 K": 108, "900 K": 127}, "with_a_coefficient_of_at_least_100_microvolt_per_K": {"highest_power_factor_over_relaxation_time_1e10_W_per_m_K2_s": {"300 K": 3.8}, "doping_at_that_power_factor_per_cm3": {"300 K": 8e+19}, "seebeck_coefficient_at_that_power_factor_microvolt_per_K": {"300 K": 101}}, "gap_of_these_bands_eV": 0.0}, "ground_state": {"method": "r²SCAN+rVV10", "program": "dft", "energy_above_hull_meV_per_atom": 0, "magnetic_order": "none"}, "notes_on_the_results": {"notes": ["The undoped crystal's own electrons and holes change the coefficient by 10 μV/K or more up to 10¹⁹ per cm³ at 300 K, up to 10²⁰ at 600 K and up to 10²⁰ at 900 K, and the second set's often at heavier doping and lower temperature too. Those values, of which some even have their sign reversed, hang on the gap, and on giving electrons and holes the same relaxation time. r²SCAN can close a real gap. HSE06 gives these bands no gap.", "The bands have next to no gap or overlap, against a gap of 0.31 eV without spin–orbit coupling. A narrow gap or an overlap can change much with the method, and these results with it.", "Within 0.3 eV of their top, the valence bands have maxima at a point near k = (0, 0, 0.08) (2 valleys). Here k is in the reciprocal axes of the conventional cell. Valleys with a barrier of under 15 meV between them count as one. Where two bands cross, the interpolation can make the crossing look like a valley.", "The sums count the calculated bands' states within 1.2 eV of the band edges, with BoltzTraP2's limit on the Fermi function's argument (fd._FD_XMAX) set to 60. For the second set, our script finds the mean squared velocity at each energy in bins of 0.005 meV, on up to eight randomly shifted k-meshes.", "BoltzTraP2 interpolated the bands from 130 k-points that symmetry leaves distinct, and misses further points near the edges by about 2 meV. The crystal's lattice planes lie up to 9.6 Å apart, so each k-point near a band edge was put on a line of 16 across the zone, at right angles to those planes. As a check, the sums were repeated with lines of half as many, and with a Fourier series that is smoother from one line to the next, and on a coarser mesh of the interpolated bands, each time with other random shifts. That changes the given tables of Seebeck coefficients and conductivities by 5% or less, with a coefficient's size taken as at least 86 μV/K and at most 500. Any that it changes by over 5%, or doesn't give, is null, as is an axis's coefficient wherever its conductivity is. So is any mass or power factor that rests on one, or itself changes by over 10%, or whose best doping isn't settled.", "The highest power factor is sought among the dopings of 10¹⁷ to 10²¹ per cm³ that give the coefficient the carriers' own sign, and leave the Fermi level within 0.5 eV of the gap. At 300 K its coefficient is under 100 μV/K in size, so the carriers' own conduction of heat would leave a poor thermoelectric."]}, "run_times": {"this_property": ["r²SCAN single point, 2 runs (8 atoms): 7 s (196 k-points) and 10 s (75 k-points) on 4 vCPUs (AMD EPYC).", "r²SCAN single point with band energies, 2 runs (8 atoms, 144 k-points): 6 s (bands at 3 k-points) and 11 s (bands at 64 k-points) on 4 vCPUs (AMD EPYC).", "r²SCAN+SOC single point with band energies, 3 runs (8 atoms, 81 k-points): from 7 s (bands at 13 k-points) to 10 s (bands at 38 k-points) on 16 vCPUs (AMD EPYC), summing to 26 s.", "r²SCAN+SOC single point with band energies (8 atoms, 81 k-points, bands at 6 k-points): 13 s on 4 vCPUs (AMD EPYC).", "r²SCAN+SOC single point with band energies (8 atoms, 81 k-points, bands at 79 k-points): 75 s on 4 vCPUs (Intel Xeon).", "BoltzTraP2, band interpolation and Boltzmann transport, 4 runs (8 atoms, 6 bands): from 11 s to 28 s (both of those: 130 irreducible k-points) on 4 vCPUs (AMD EPYC), summing to 70 s.", "BoltzTraP2, band interpolation and search for valleys (8 atoms, 6 bands, 57 irreducible k-points): 5 s on 4 vCPUs (AMD EPYC).", "Together these used 20 vCPU-minutes."]}}